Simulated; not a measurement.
{"series": "surface segregation, as the crystal changes (dopant: S; face: (111)-2×2 with adatoms; cover: none)", "what_changes": "the crystal", "about": "These values are gathered from the members' own records, and the series may have further members that aren't given here. A pair of members is compared in the methods that have both. The methods disagree on it if two put it in opposite orders, each by more than any stated margin, and it's otherwise too close to tell if one is within that margin. Signs are counted likewise. A percentage is null where the mean size is within the margin. Agreement between methods doesn't show that they're right.", "quantities": [{"quantity": "the segregation energy from a deep layer to the lowest site in the outermost layer of the atoms that it replaces, with any cover left in place, in eV", "methods_and_checks": ["Plane-wave PAW DFT on slabs in the DFT code, with no zero-point terms. The structures were relaxed with r²SCAN+rVV10, and any other method is a single point on those. This sort of step missed our check against measurements. Against 6 measured segregation enthalpies on Si(001) and Ge(001), r²SCAN+rVV10 was off by 0.29 eV on average (53% of their mean size), and too low in 4. On the same structures the error was 0.30 eV (53%) in HSE06-D3(BJ), 0.26 eV (47%) in rev-vdW-DF2, 0.28 eV (51%) in RPBE. Of 9 differences over 0.3 eV between those cases, r²SCAN+rVV10 had the right sign in 8, and was off by 0.39 eV (72%) on average. The references are all one laboratory's, from growth that may not have reached equilibrium, and no compound was checked. RPBE has no dispersion term, so can put a state that dispersion binds, as it does a large adsorbed molecule, far too high. The methods' agreement is therefore also counted without it. "], "members": [{"member": "Ge", "note": "Its own record lists a doubt.", "r²SCAN+rVV10": -1.65, "HSE06-D3(BJ)": -1.82, "rev-vdW-DF2": -1.32, "RPBE": -1.39}, {"member": "Si", "note": "Its own record lists a doubt.", "r²SCAN+rVV10": -1.76, "HSE06-D3(BJ)": -1.89, "rev-vdW-DF2": -1.7, "RPBE": -1.75}], "agreement": {"margin": 0.03, "all methods but RPBE": {"on_each_member's_sign": {"agree": 2, "disagree": 0}, "on_each_pair's_order": {"agree": 1, "disagree": 0}}, "all methods": {"on_each_member's_sign": {"agree": 2, "disagree": 0}, "on_each_pair's_order": {"agree": 1, "disagree": 0}}, "HSE06-D3(BJ) against r²SCAN+rVV10": {"on_each_member's_sign": {"agree": 2, "disagree": 0}, "on_each_pair's_order": {"agree": 1, "disagree": 0}, "mean_difference": -0.15, "mean_absolute_difference_as_percent_of_the_mean_size": 8.8, "mean_absolute_difference_in_changes_between_members_as_percent_of_their_mean_size": 36.4}, "rev-vdW-DF2 against r²SCAN+rVV10": {"on_each_member's_sign": {"agree": 2, "disagree": 0}, "on_each_pair's_order": {"agree": 1, "disagree": 0}, "mean_difference": 0.195, "mean_absolute_difference_as_percent_of_the_mean_size": 11.4, "mean_absolute_difference_in_changes_between_members_as_percent_of_their_mean_size": 245.5}, "RPBE against r²SCAN+rVV10": {"on_each_member's_sign": {"agree": 2, "disagree": 0}, "on_each_pair's_order": {"agree": 1, "disagree": 0}, "mean_difference": 0.135, "mean_absolute_difference_as_percent_of_the_mean_size": 7.9, "mean_absolute_difference_in_changes_between_members_as_percent_of_their_mean_size": 227.3}}}, {"quantity": "the segregation energy from a deep layer to the lowest site in the second outermost layer of the atoms that it replaces, with any cover left in place, in eV", "methods_and_checks": ["Plane-wave PAW DFT on slabs in the DFT code, with no zero-point terms. The structures were relaxed with r²SCAN+rVV10, and any other method is a single point on those. This sort of step missed our check against measurements. Against 6 measured segregation enthalpies on Si(001) and Ge(001), r²SCAN+rVV10 was off by 0.29 eV on average (53% of their mean size), and too low in 4. On the same structures the error was 0.30 eV (53%) in HSE06-D3(BJ), 0.26 eV (47%) in rev-vdW-DF2, 0.28 eV (51%) in RPBE. Of 9 differences over 0.3 eV between those cases, r²SCAN+rVV10 had the right sign in 8, and was off by 0.39 eV (72%) on average. The references are all one laboratory's, from growth that may not have reached equilibrium, and no compound was checked. RPBE has no dispersion term, so can put a state that dispersion binds, as it does a large adsorbed molecule, far too high. The methods' agreement is therefore also counted without it. "], "members": [{"member": "Ge", "note": "Its own record lists a doubt.", "r²SCAN+rVV10": -2.04, "HSE06-D3(BJ)": -2.18, "rev-vdW-DF2": -1.73, "RPBE": -1.87}, {"member": "Si", "note": "Its own record lists a doubt. The program warned of one of its states in HSE06-D3(BJ).", "r²SCAN+rVV10": -2.21, "HSE06-D3(BJ)": -2.15, "rev-vdW-DF2": -1.98, "RPBE": -2.1}], "agreement": {"margin": 0.03, "all methods but RPBE": {"on_each_member's_sign": {"agree": 2, "disagree": 0}, "on_each_pair's_order": {"agree": 0, "disagree": 0, "too_close_to_tell": 1}}, "all methods": {"on_each_member's_sign": {"agree": 2, "disagree": 0}, "on_each_pair's_order": {"agree": 0, "disagree": 0, "too_close_to_tell": 1}}, "HSE06-D3(BJ) against r²SCAN+rVV10": {"on_each_member's_sign": {"agree": 2, "disagree": 0}, "on_each_pair's_order": {"agree": 0, "disagree": 0, "too_close_to_tell": 1}, "mean_difference": -0.04, "mean_absolute_difference_as_percent_of_the_mean_size": 4.7, "mean_absolute_difference_in_changes_between_members_as_percent_of_their_mean_size": 117.6}, "rev-vdW-DF2 against r²SCAN+rVV10": {"on_each_member's_sign": {"agree": 2, "disagree": 0}, "on_each_pair's_order": {"agree": 1, "disagree": 0}, "mean_difference": 0.27, "mean_absolute_difference_as_percent_of_the_mean_size": 12.7, "mean_absolute_difference_in_changes_between_members_as_percent_of_their_mean_size": 47.1}, "RPBE against r²SCAN+rVV10": {"on_each_member's_sign": {"agree": 2, "disagree": 0}, "on_each_pair's_order": {"agree": 1, "disagree": 0}, "mean_difference": 0.14, "mean_absolute_difference_as_percent_of_the_mean_size": 6.6, "mean_absolute_difference_in_changes_between_members_as_percent_of_their_mean_size": 35.3}}}]}